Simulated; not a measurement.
{"formula": "CdMoF6", "space_group": "R-3", "property": "magnetic ground state among collinear orders", "method": {"name": "r²SCAN+U (U = 2.7 eV on Mo)", "program": "dft", "known_error": "On oxides and halides with a U in our tests, it told rightly whether a magnet has a net moment or is an antiferromagnet in 158 of 184, missed measured ordered moments by 0.3 μB on average, and gave an order to 10 of 11 that really have none. Its competing phases and elements may have used any of our builds. Put on one zero, their energies agreed within 0.13 meV per atom in nine of ten, but about one magnetic run in fifty ended in another state."}, "notes": ["The moments are spins alone, and a site's is that within a sphere whose radius is about 0.4 of its atom's shortest bond. That holds only a third to three quarters of a 4d or 5d ion's spin.", "The gap in r²SCAN+U may be too narrow, but a U on Mo or W can also open a gap in a crystal that is really a metal."], "caution": "Some of these results are doubtful; see the notes after them.", "values": {"magnetic_order": "ferromagnetic", "kind_of_order_is_decided_in_this_method": false, "net_moment_μB_per_formula_unit": 2.0, "magnetisation_T": 0.2, "site_moments_μB": {"Mo": 1.13}, "list_of_orders": [{"order": "spins opposed in 2/3 of the Mo–Mo pairs at 5.22 Å and 1/3 at 5.85 Å", "energy_meV_per_magnetic_atom": -0.2}, {"order": "spins opposed in 2/3 of the Mo–Mo pairs at 5.22 Å and 2/3 at 5.85 Å", "energy_meV_per_magnetic_atom": -0.1}, {"order": "parallel spins", "energy_meV_per_magnetic_atom": 0}, {"order": "spins opposed in none of the Mo–Mo pairs at 5.22 Å and all at 5.85 Å", "energy_meV_per_magnetic_atom": 0.2}]}, "structure": {"cell": {"a": 5.215, "c": 15.041}, "sites": [["Cd", "3a", 0, 0, 0], ["Mo", "3b", 0, 0, 0.5], ["F", "18f", 0.027, 0.3709, 0.2453]], "relaxed_in": "r²SCAN+U (U = 2.7 eV on Mo)", "starting_structure": "a calculated one, made by putting other elements into a structure from the Materials Project or the Crystallography Open Database and relaxing it with the learned potential PET-OMat"}, "ground_state": {"method": "r²SCAN+U", "program": "dft", "energy_above_hull_meV_per_atom": 0}, "notes_on_the_results": {"notes": ["By their coarse meshes of k-points, the list's energies can be several meV off.", "The lowest orders that were compared lie within 1 meV per magnetic atom of each other, so in this method the crystal would order only below about 10 K, if at all, unless other pairs of spins couple more strongly.", "The magnetic order is undecided, since the lowest states are too close to rank with confidence. One of them has opposed spins and no net moment, and the values are for another.", "No state is clearly lower than this one, of those found from five collinear starts. The list's distances and energies, per Mo, are from rougher runs with fewer k-points, on the structure relaxed from parallel spins. With the full k-points, and relaxed only where that promised a gain, the best other state lies 0.2 meV per Mo lower. That is so slight that parallel spins are shown by convention. The gap depends on the order: in r²SCAN+U and on the same k-points, another state, with opposed spins and no net moment, has a gap that is 0.06 eV wider. The list leaves out the state without moments, which lies at +2091.", "The electrons with a U may settle in several states, and this is the lowest that a search found in this cell."]}}